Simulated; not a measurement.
{"formula": "Na4CdU3N8", "space_group": "R-3m", "property": "self-trapping of a carrier as a small polaron", "of": {"carrier": "hole"}, "method": {"name": "r²SCAN supercell at one k-point, searched from several distortions in PBEsol, with the carrier's self-interaction avoided by taking its energy from an orbital of the distorted, neutral cell and its forces from a run with a twentieth of it", "program": "VASP 6.6.1, with our DFT code for the permittivities", "known_error": "In 34 cases in oxides and halides, of which only three were free holes, it agreed with measurement on whether a carrier traps itself."}, "notes": ["A starting distortion around a single atom was calculated for N and U, and for no other element.", "Only a few of the crystal's bonds and sites were distorted, so a trap elsewhere isn't ruled out.", "The values leave out spin–orbit coupling.", "The remaining notes are on the crystal's structure and ground state.", "One of its competing phases is an azide, and r²SCAN makes azides too stable beside N₂. So an azide can seem stable though the real one would release energy by giving off N₂.", "In our tests against measurement, r²SCAN bound U₂N₃ too strongly, by 0.12 to 0.15 eV per atom, though it had UN's formation energy right.", "With spin–orbit coupling a gap in r²SCAN is usually too narrow, so it needn't be nearer the real one than the gap without."], "structure": {"cell": {"a": 6.901, "c": 16.82}, "sites": [["Na", "3a", 0, 0, 0], ["Na", "9e", 0.5, 0, 0], ["Cd", "3b", 0, 0, 0.5], ["U", "9d", 0.5, 0, 0.5], ["N", "6c", 0, 0, 0.23], ["N", "18h", 0.1482, 0.8518, 0.1037]], "relaxed_in": "r²SCAN", "starting_structure": "a calculated one from the Alexandria database"}, "values": {"trapping_energy_eV": 0.0}, "ground_state": {"method": "r²SCAN", "program": "our DFT code", "energy_above_hull_meV_per_atom": 27, "magnetic_order": "none"}, "notes_on_the_results": {"notes": ["The supercell has 64 atoms, and its images lie 9.7 Å apart. In that cell, at one mean-value k-point, away from Γ, VASP relaxed three starting distortions with PBEsol, in which none bound the hole, and then the likeliest of them with r²SCAN. In r²SCAN, at that k-point, the undistorted cell's highest filled orbital is 62% on N, 31% on U and 7% on Cd, counting only what lies within spheres about the atoms.", "No self-trapped hole was found. From the likeliest starting structure it spread too far to count as localised in both functionals, even when the forces that it exerts on the atoms were artificially increased. So the trapping energy is given as 0. A large polaron, wider than the cell, isn't ruled out.", "The remaining notes are on the crystal's structure and ground state.", "At its size, the gap in r²SCAN is typically 20 to 40% too narrow, by our tests, and can be under half the real one."]}, "run_times": {"this_property": ["Our DFT code, r²SCAN single point (16 atoms, 50 k-points): 9 s on 4 vCPUs (Intel Xeon).", "Our DFT code, r²SCAN DFPT Γ-point phonons, permittivity and Born charges with their ground state (16 atoms, 98 k-points, 256-point k-mesh for the field's response in a reduced basis): 19 min on 16 vCPUs (Intel Xeon).", "pydefect, finite-size charge corrections, 3 runs: 3 to 6 s each on 4 vCPUs, summing to 12 s."]}}